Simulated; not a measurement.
{"formula": "Si2.875Fe0.125N4", "space_group": "P6_3/m", "property": "random alloy", "of": {"alloy": "(Si1-xFex)3N4", "x": 0.042}, "method": {"name": "r²SCAN on a special quasirandom cell of 56 atoms, at 0 K and without the entropy of mixing; the gap is HSE06's without spin–orbit coupling, from that cell's highest filled level to its lowest empty one", "program": "The DFT code, and icet 4.0 for the arrangement", "known_error": "In our tests on 44 magnetic insulators of 3d metals, HSE06 missed the measured gap, mostly an edge of absorption, by 0.7 eV on average, and was usually too wide."}, "notes": ["The gap is that of one small arrangement, whose outermost levels may lie on a few atoms, so it can differ in a larger cell.", "In our tests two codes' mixing energies differed by up to 1.3 meV per atom, which here would be 0.08 eV in the interaction parameter.", "Without a U, r²SCAN's gap in a compound with moments on an open d shell can be several times too narrow, or missing.", "HSE06 can hold up the moments of an open d shell, and open a false gap in a compound that is really a metal, or make a real gap far too wide.", "r²SCAN can choose the wrong magnetic order for an end member, or give one to a crystal that really has none.", "The cell holds a single Fe atom, so it shows an isolated impurity and no clusters.", "The distances are means over each shared site's 4 nearest atoms."], "structure": {"cell": {"a": 7.624, "c": 2.918}, "sites": [[{"Si": 0.958, "Fe": 0.042}, "6h", 0.1752, 0.4059, 0.25], ["N", "2c", "1/3", "2/3", 0.25], ["N", "6h", 0.3305, 0.2995, 0.25]], "relaxed_in": "r²SCAN", "starting_structure": "one between the relaxed Si3N4 and Fe3N4, both begun in the structure of Si3N4, which is a measured one from the Crystallography Open Database"}, "values": {"band_gap_eV": 0.84, "mixing_energy_meV_per_atom": 22.7, "interaction_parameter_eV_per_shared_site": 1.324, "formation_energy_eV_per_atom": -1.195, "net_spin_moment_μB_per_atom": 0.07, "mean_sizes_of_spin_moments_in_atomic_spheres_μB": {"Fe": 2.92}, "density_g_per_cm3": 3.25, "volume_Å3_per_atom": 10.49, "volume_above_vegards_law_percent": 0.4, "mean_nearest_neighbour_distances_Å": {"Si–N": 1.73, "Fe–N": 1.85}}, "ground_state": {"method": "r²SCAN", "program": "dft", "energy_above_hull_meV_per_atom": 40}, "notes_on_the_results": {"notes": ["Among measured and predicted phases the hull is of Si3N4 (P6_3/m), FeN (F-43m) and solid N2 (Pa-3), and lies 17 meV per atom below the end members in this structure, from which the mixing energy is taken.", "The cell's spins were started in the antiferromagnetic order that was found for Fe3N4. No other start was tried, so a lower state may exist, and a real alloy's spins may be disordered. The mixing energy is taken from each end member's own lowest state, which for Si3N4 has no moments.", "One atom has most of the cell's spin, so the net moment is an isolated impurity's, and tells of no order.", "The structure is the supercell's average, in Si3N4's symmetry, and the atoms lie up to 0.13 Å from its sites. A learned potential took the relaxation's first steps, and DFT finished it.", "The formation energy is relative to diamond Si, ferromagnetic bcc Fe and N₂ molecules."]}, "run_times": {"this_property": ["r²SCAN single point, 2 runs (14 atoms): 7 s (72 k-points, spin-polarised) and 8 s (325 k-points) on 4 vCPUs (Intel Xeon).", "r²SCAN relaxation (14 atoms, 72 k-points, 4 steps): 6 s on 4 vCPUs (Intel Xeon).", "r²SCAN single point with band energies, 2 runs (14 atoms, 72 k-points): 5 s (bands at 9 k-points) and 15 s (bands at 65 k-points) on 4 vCPUs (Intel Xeon).", "The learned potential PET-OMat, first guess at the structure, which DFT may not use (14 atoms): 12 s on 4 vCPUs (AMD EPYC).", "r²SCAN single point, 8 runs (14 atoms): from 12 s (63 k-points, spin-polarised) to 50 s (300 k-points, spin-polarised, light settings) on 4 vCPUs (Intel Xeon), summing to 3.3 min.", "r²SCAN single point, 38 runs: from 4 s (14 atoms, 300 k-points, spin-polarised, light settings) to 4.0 min (56 atoms, 180 k-points, spin-polarised) on 16 vCPUs, summing to 23 min.", "r²SCAN relaxation, 18 runs: from 8 s (14 atoms, 325 k-points, 6 steps) to 3.8 min (56 atoms, 80 k-points, spin-polarised, 7 steps) on 16 vCPUs, summing to 16 min.", "r²SCAN single point with band energies, 7 runs (spin-polarised): from 33 s (14 atoms, 816 k-points, bands at 21 k-points) to 5.5 min (56 atoms, 180 k-points, bands at 30 k-points) on 16 vCPUs, summing to 18 min.", "The learned potential PET-OMat, relaxations of the shaken end members, with the choice of their supercell (56 atoms): 28 s on 4 vCPUs (AMD EPYC).", "icet and the learned potential PET-OMat, search for a special quasirandom structure, and its relaxation to start DFT from (56 atoms): 28 s on 4 vCPUs (AMD EPYC).", "HSE06 single point with band energies, 2 runs (56 atoms, 18 k-points, bands at 5 k-points, spin-polarised): 1.9 to 3.1 min each on 32 vCPUs (Intel Xeon).", "PBEsol+U single point, 2 runs (56 atoms, 6 k-points, spin-polarised): 23 to 52 s each on 4 vCPUs (Intel Xeon).", "PBEsol+U search for the lowest filling of the orbitals (56 atoms, 6 k-points, spin-polarised, light settings): 4.2 min on 4 vCPUs (Intel Xeon).", "Together these used 18 vCPU-hours.", "Its runs, timed or not, include those on its pure end members."]}}